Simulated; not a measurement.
{"material": "amorphous SiO₂/largely crystalline HfO₂ with an oxide layer of 50% In and 50% Na", "family": "dipole layers between amorphous silica and largely crystalline hafnia", "design": {"dopant": "Na", "codopant": "In", "share": 50}, "added_cations_1e14_per_cm2": {"In": 3.63, "Na": 3.63}, "method": "Learned potentials made this structure. NEP89 quenched the two films, and PET-MAD relaxed them, and then, with every mass set to 25 u, melted the middle of the stack at 5000 K, held it at 3200 K for 4.5 ps, cooled it to 1400 K in 9 ps and then to 100 K, and relaxed it. r²SCAN at 500 eV (PAW, Γ point, dipole correction) then relaxed it for up to 12 steps, towards 0.12 eV/Å. Atoms tagged 0 stayed where the potentials put them, and those tagged 2 moved as one body. The undoped stacks' and crystalline oxides' values were calculated beforehand in the DFT code, with the same PAW files. A threshold shift is the vacuum step of a blank, which is the same stack with a layer of HfO₂, less this stack's.", "check_against_measurements": "This method missed its check: for six elements, differences between mean shifts were 0.32 V off, where 0.25 was allowed and predicting no change gives 0.44. That supports a large change's direction, and not its size. The other quantities are unchecked. No measured shift was compared for In. No measured shift was compared for Na.", "limits": "There is no silicon channel, gate metal or fixed charge, and the layer was put at the interface by hand. The potentials have no explicit long-range electrostatics. PET-MAD's energies favour large dipoles more than r²SCAN's do, so it probably exaggerates differences between layers. The slab's free faces can set its gap. The melt's height is fixed by an assumed volume for each oxide, which the added thickness mostly repeats.", "note": "This is one small glass. Its step scatters from glass to glass by 0.6 to 1.2 V, depending on the layer, so only the mean of many is a prediction. A state's shares are as the DFT code divides it among the atoms, and another division would give other shares.", "zero_of_the_shifts": "The blank only adds HfO₂ to HfO₂, which should shift nothing, yet its vacuum step lies 0.26 ± 0.05 V from that of the stack with no layer, for an unknown cause. So the zero of these shifts is unsure by about that much, and those from the blank were mostly more negative than the measured ones.", "threshold_shift_of_all_cells_V": {"mean": -0.918, "standard_error": 0.085, "cells": 128, "mean_from_the_stack_with_no_layer": -0.653}, "r2SCAN": {"vacuum_step_hafnia_less_silica_eV": -0.643, "slab_gap_eV": 3.515, "highest_filled_state_shares": {"O": 0.96, "Si": 0.0, "Hf": 0.04, "In": 0.0, "Na": 0.0}, "lowest_empty_state_shares": {"O": 0.55, "Si": 0.07, "Hf": 0.03, "In": 0.31, "Na": 0.04}, "threshold_shift_V": -1.212, "largest_force_left_eV_per_angstrom": 0.752, "dopants": {"In": {"effective_coordination_number": 4.78, "oxygen_bond_angstrom": 2.12, "share_of_its_oxygens_on_Si": 0.53, "share_of_its_oxygens_on_Hf": 0.53}, "Na": {"effective_coordination_number": 4.59, "oxygen_bond_angstrom": 2.364, "share_of_its_oxygens_on_Si": 0.35, "share_of_its_oxygens_on_Hf": 0.71}}, "Si_O_Si_bridges": 42, "oxygens_on_one_Si": 12, "O_O_bonds": 0}, "structure_from_the_learned_potentials": {"cell_angstrom": [10.5, 10.5, 28.0], "elements": "O O O O O O O O O O Si O O Si O Si O Si Si Si O O Si O Si Si O O O O O O O O O Si Si Si Si O O O O Si Si Si Si O O O O O O Si O Si Si Si O Si Si O O O Si O O O O O O O Hf O O Hf O O O Hf Hf O Hf O Hf Hf Hf Hf O Hf O O Hf O O O Hf Hf Hf O O O O O O O O O O O O Hf Hf O Hf Hf O O O Hf O O Hf O O O O O Hf O O O O O O Hf O O Hf O O O O Hf In O Na O O In In O O Na Na O O In Na O", "tags": "0000001010011001100101110011100000010111111100110101001010111010101111111112112222111122112121221122222111122212112212111111212121221221221122221111111111111111", "positions_angstrom": [[5.554, 1.892, 5.995], [6.562, 4.452, 5.487], [10.26, 9.547, 7.432], [0.335, 1.472, 8.551], [4.855, 10.169, 7.359], [3.696, 0.195, 5.019], [1.987, 5.556, 15.699], [0.95, 10.071, 5.106], [3.0, 6.99, 13.688], [6.982, 8.707, 7.46], [5.445, 3.518, 6.289], [2.236, 9.454, 14.072], [4.291, 0.635, 11.241], [2.313, 3.588, 5.923], [0.058, 5.784, 7.698], [3.538, 7.292, 9.416], [5.442, 2.78, 13.658], [0.138, 5.9, 6.083], [1.889, 1.726, 8.155], [2.961, 0.107, 15.021], [4.656, 7.613, 8.264], [2.318, 6.307, 8.988], [2.752, 8.385, 12.95], [0.097, 7.049, 10.019], [2.177, 0.62, 5.479], [10.296, 10.442, 8.761], [8.158, 3.886, 9.283], [1.52, 8.215, 11.931], [9.214, 2.507, 11.07], [8.821, 9.131, 5.402], [3.919, 3.954, 5.831], [5.776, 3.847, 7.879], [0.394, 7.495, 5.734], [2.238, 0.575, 7.087], [6.264, 9.827, 5.219], [4.339, 9.566, 10.773], [7.304, 8.705, 5.847], [3.107, 1.783, 11.02], [0.73, 5.855, 9.154], [9.393, 8.485, 11.67], [8.877, 0.263, 9.586], [6.312, 5.567, 9.893], [3.171, 8.844, 9.877], [4.486, 3.784, 12.847], [7.601, 5.665, 5.929], [6.919, 4.729, 8.683], [8.758, 0.95, 11.071], [4.151, 8.897, 12.268], [7.612, 5.646, 7.552], [3.805, 3.149, 11.523], [9.173, 5.46, 5.482], [9.88, 0.422, 12.149], [2.057, 3.175, 7.47], [10.387, 9.056, 5.89], [0.637, 9.614, 9.866], [5.102, 0.3, 5.875], [5.675, 6.148, 11.262], [5.566, 8.991, 8.225], [0.25, 4.475, 9.902], [0.292, 8.403, 10.879], [9.256, 4.02, 10.486], [7.103, 7.134, 5.392], [4.214, 6.657, 10.742], [1.957, 2.213, 5.056], [3.273, 5.777, 14.713], [1.336, 4.87, 5.573], [5.664, 9.417, 9.817], [6.585, 7.217, 12.029], [1.81, 1.47, 11.855], [3.357, 4.382, 13.87], [2.865, 1.724, 9.427], [7.391, 0.511, 11.904], [0.581, 1.484, 13.449], [10.202, 7.236, 17.416], [8.469, 4.61, 18.788], [1.392, 7.104, 21.449], [1.324, 4.501, 19.242], [8.481, 2.149, 19.375], [8.391, 5.738, 22.925], [10.142, 4.439, 22.554], [4.894, 1.855, 21.452], [4.894, 5.736, 22.921], [10.095, 3.422, 18.819], [10.485, 4.689, 17.163], [1.197, 0.789, 17.649], [8.299, 6.116, 17.393], [6.64, 9.688, 22.551], [6.644, 4.442, 22.552], [7.402, 10.177, 17.713], [6.559, 8.87, 18.874], [6.64, 8.215, 21.159], [2.587, 10.276, 16.572], [1.391, 1.853, 21.453], [4.658, 6.083, 15.491], [1.39, 8.544, 22.974], [8.39, 0.486, 22.928], [4.881, 6.324, 17.507], [10.243, 8.608, 18.897], [10.14, 9.69, 22.552], [3.142, 2.965, 21.167], [10.142, 2.965, 21.166], [8.388, 8.545, 22.971], [4.895, 3.295, 22.978], [6.219, 4.901, 17.798], [3.051, 7.513, 17.419], [7.999, 5.586, 15.661], [4.907, 2.541, 19.206], [4.888, 0.486, 22.924], [10.142, 8.215, 21.162], [3.142, 8.216, 21.162], [7.4, 0.378, 14.796], [8.391, 7.103, 21.446], [3.002, 3.308, 18.911], [10.027, 0.345, 14.873], [4.891, 7.104, 21.447], [3.143, 4.439, 22.554], [1.496, 9.816, 19.017], [1.392, 5.734, 22.922], [6.627, 7.511, 17.334], [6.84, 3.212, 18.718], [10.146, 2.103, 17.151], [2.386, 2.555, 17.143], [1.498, 5.982, 17.802], [1.362, 7.334, 19.368], [8.392, 3.296, 22.978], [8.39, 7.838, 19.322], [10.139, 5.686, 20.966], [7.182, 2.304, 16.973], [8.392, 1.853, 21.454], [4.787, 9.859, 18.647], [1.391, 3.293, 22.981], [3.134, 0.437, 20.967], [2.205, 1.492, 14.655], [3.142, 5.688, 20.967], [10.137, 0.437, 20.968], [3.212, 8.755, 18.964], [4.891, 8.544, 22.975], [6.639, 0.438, 20.967], [8.526, 0.79, 16.503], [4.891, 7.383, 19.34], [1.388, 0.485, 22.926], [6.643, 5.688, 20.964], [6.644, 2.966, 21.164], [3.14, 9.691, 22.552], [1.087, 3.568, 15.732], [10.027, 10.036, 17.461], [6.856, 3.797, 15.206], [5.419, 4.999, 12.37], [3.414, 5.003, 17.978], [5.897, 0.836, 13.387], [8.702, 9.786, 13.468], [8.826, 4.996, 11.67], [4.545, 0.107, 14.785], [0.192, 8.508, 15.475], [5.279, 0.758, 16.953], [0.085, 3.239, 14.032], [8.695, 7.907, 14.232], [8.559, 6.768, 12.507], [6.557, 7.243, 14.781], [1.336, 1.976, 19.34]]}, "structure_after_r2SCAN": {"cell_angstrom": [10.5, 10.5, 28.0], "elements": "O O O O O O O O O O Si O O Si O Si O Si Si Si O O Si O Si Si O O O O O O O O O Si Si Si Si O O O O Si Si Si Si O O O O O O Si O Si Si Si O Si Si O O O Si O O O O O O O Hf O O Hf O O O Hf Hf O Hf O Hf Hf Hf Hf O Hf O O Hf O O O Hf Hf Hf O O O O O O O O O O O O Hf Hf O Hf Hf O O O Hf O O Hf O O O O O Hf O O O O O O Hf O O Hf O O O O Hf In O Na O O In In O O Na Na O O In Na O", "tags": "0000001010011001100101110011100000010111111100110101001010111010101111111112112222111122112121221122222111122212112212111111212121221221221122221111111111111111", "positions_angstrom": [[5.554, 1.892, 5.995], [6.562, 4.452, 5.487], [10.26, 9.547, 7.432], [0.335, 1.472, 8.551], [4.855, 10.169, 7.359], [3.696, 0.195, 5.019], [1.957, 5.536, 15.382], [0.95, 10.071, 5.106], [2.923, 6.687, 13.195], [6.982, 8.707, 7.46], [5.445, 3.518, 6.289], [2.427, 8.978, 14.36], [4.402, 0.582, 11.188], [2.313, 3.588, 5.923], [0.058, 5.784, 7.698], [3.555, 7.249, 9.404], [5.48, 2.699, 13.483], [0.138, 5.9, 6.083], [1.889, 1.726, 8.155], [3.016, -0.142, 15.053], [4.656, 7.613, 8.264], [2.381, 6.211, 8.97], [2.736, 8.252, 12.904], [0.238, 7.006, 10.062], [2.177, 0.62, 5.479], [10.296, 10.442, 8.761], [8.14, 3.843, 9.272], [1.405, 8.446, 12.033], [9.287, 2.471, 11.022], [8.821, 9.131, 5.402], [3.919, 3.954, 5.831], [5.776, 3.847, 7.879], [0.394, 7.495, 5.734], [2.238, 0.575, 7.087], [6.264, 9.827, 5.219], [4.329, 9.493, 10.754], [7.304, 8.705, 5.847], [3.199, 1.699, 10.964], [0.772, 5.815, 9.146], [9.301, 8.229, 11.725], [8.824, 0.283, 9.454], [6.376, 5.619, 9.886], [3.135, 8.794, 9.877], [4.529, 3.698, 12.686], [7.601, 5.665, 5.929], [6.919, 4.729, 8.683], [8.747, 0.943, 10.946], [4.112, 8.878, 12.263], [7.612, 5.646, 7.552], [3.862, 3.111, 11.338], [9.173, 5.46, 5.482], [9.881, 0.295, 11.94], [2.057, 3.175, 7.47], [10.387, 9.056, 5.89], [0.531, 9.562, 9.884], [5.102, 0.3, 5.875], [5.745, 6.16, 11.271], [5.566, 8.991, 8.225], [0.266, 4.426, 9.855], [0.201, 8.362, 10.929], [9.27, 3.997, 10.452], [7.103, 7.134, 5.392], [4.294, 6.688, 10.728], [1.957, 2.213, 5.056], [3.244, 5.663, 14.39], [1.336, 4.87, 5.573], [5.669, 9.348, 9.826], [6.633, 7.151, 12.172], [1.995, 1.295, 11.899], [3.359, 4.177, 13.721], [2.882, 1.631, 9.397], [7.379, 0.518, 11.739], [0.527, 1.386, 13.267], [10.302, 7.388, 16.966], [8.317, 4.695, 18.175], [1.41, 7.106, 21.051], [1.266, 4.544, 18.801], [8.498, 2.228, 18.985], [8.41, 5.74, 22.526], [10.16, 4.44, 22.155], [4.912, 1.856, 21.054], [4.912, 5.737, 22.523], [9.999, 3.533, 18.457], [10.367, 4.873, 16.77], [1.26, 0.881, 17.326], [8.607, 6.138, 16.704], [6.658, 9.689, 22.153], [6.663, 4.444, 22.154], [7.502, 10.009, 17.373], [6.637, 8.683, 18.51], [6.659, 8.217, 20.761], [2.936, 10.212, 16.694], [1.409, 1.855, 21.055], [4.618, 6.098, 15.115], [1.409, 8.546, 22.576], [8.408, 0.487, 22.53], [4.897, 6.261, 17.136], [10.284, 8.694, 18.544], [10.158, 9.691, 22.154], [3.161, 2.966, 20.769], [10.16, 2.967, 20.767], [8.407, 8.546, 22.573], [4.914, 3.297, 22.58], [5.898, 4.582, 17.188], [3.08, 7.525, 17.014], [8.058, 5.515, 15.006], [4.873, 2.504, 18.852], [4.907, 0.487, 22.525], [10.16, 8.216, 20.764], [3.16, 8.218, 20.763], [7.277, 0.145, 14.573], [8.41, 7.105, 21.048], [3.004, 3.376, 18.572], [9.854, 0.323, 14.583], [4.909, 7.105, 21.049], [3.161, 4.44, 22.156], [1.496, 9.88, 18.732], [1.411, 5.736, 22.524], [6.724, 7.308, 16.957], [6.772, 3.196, 18.303], [10.174, 2.226, 16.792], [2.43, 2.639, 16.784], [1.536, 6.072, 17.433], [1.379, 7.394, 18.976], [8.411, 3.298, 22.58], [8.482, 7.792, 18.955], [10.157, 5.688, 20.568], [7.144, 2.198, 16.625], [8.41, 1.854, 21.055], [4.955, 9.817, 18.428], [1.41, 3.294, 22.583], [3.153, 0.439, 20.569], [1.901, 1.012, 14.765], [3.16, 5.69, 20.569], [10.156, 0.438, 20.57], [3.246, 8.865, 18.484], [4.91, 8.545, 22.577], [6.657, 0.439, 20.569], [8.502, 0.735, 16.19], [4.91, 7.339, 18.922], [1.407, 0.486, 22.528], [6.662, 5.689, 20.566], [6.663, 2.968, 20.766], [3.159, 9.692, 22.154], [0.999, 3.587, 15.485], [10.112, 10.155, 17.136], [6.569, 3.884, 15.076], [5.44, 4.943, 12.288], [3.366, 5.081, 17.684], [5.859, 0.763, 13.181], [8.607, 9.65, 13.225], [8.841, 4.979, 11.614], [4.525, 0.101, 14.604], [0.244, 8.669, 15.18], [5.334, 0.698, 16.727], [0.22, 3.234, 13.679], [8.693, 7.94, 14.375], [8.543, 6.473, 12.917], [6.332, 7.601, 14.567], [1.344, 2.039, 18.965]]}, "run_times": ["melt and quench of 2 cells with the learned potential PET-MAD, 64 runs (160 atoms): 1,886 to 6,805 s each on 4 vCPUs (AMD EPYC, Intel Xeon).", "r²SCAN relaxation, 128 runs (160 atoms): 115 to 591 s each on 16 vCPUs (AMD EPYC, Intel Xeon).", "HSE06 single point, 4 runs (160 atoms): 429 to 851 s each on 16 vCPUs (AMD EPYC, Intel Xeon)."]}